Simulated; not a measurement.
{"formula": "CsHoCdTe3", "space_group": "Cmcm", "property": "point defect", "of": {"defect": "Cd on Ho's site"}, "method": {"name": "r²SCAN+rVV10 supercell at one k-point, searched from several starting structures in PBEsol, corrected for its size, and set against HSE06's band edges", "program": "VASP 6.6.1, with our DFT code for the band edges and the permittivity, and pydefect 0.10.1 for the correction", "known_error": "This sort of defect wasn't checked systematically, but donors' levels deeper than 0.1 eV were 0.4 eV from measured ones on average, and anion vacancies' 0.6 eV, and localised holes were up to 0.8 eV too deep; formation energies were 0.5 eV off for Schottky and Frenkel pairs, nearly all in halides, and a like calculation of neutral oxygen vacancies was 0.8 eV off."}, "notes": ["Charges from +1 to −1 were calculated, in a supercell of 48 atoms whose images lie 10.7 Å apart. There, at one mean-value k-point, away from Γ, VASP relaxed nine defect structures with PBEsol, and then, with r²SCAN+rVV10, the best at each charge that the defect held. A relaxation stops, often at its first step in the second functional, once it is predicted to gain under 4 meV more in the first or 8 meV in the second, and that gain is counted. One that runs out of steps may have up to 50 meV left. The size correction (after Kumagai and Oba) uses a static permittivity of 7.3 to 14.3 by axis.", "Only the nearest neighbours are listed, so longer bonds may be left out.", "The remaining notes are on the crystal's structure and ground state.", "Ho is calculated as trivalent, with its 4f electrons held in the core, so their moment and levels are left out. Its PAW file is pslibrary's, regenerated with an added f projector that was set by agreement with VASP.", "The gap in r²SCAN+rVV10 is typically 20 to 30% too narrow, by our tests.", "With spin–orbit coupling a gap in r²SCAN+rVV10 is usually too narrow, so it needn't be nearer the real one than the gap without.", "The ground state's values with spin–orbit coupling are our DFT code's without it, plus the changes that VASP finds in r²SCAN, since our DFT code can't add it with our PAW files that hold 4f electrons in the core."], "caution": "The crystal's structure or ground state is in some doubt; see the notes after the results.", "values": {"host_band_gap_eV": 2.19, "stable_charges": [0, -1], "further_charges_may_be_stable": true, "transition_levels": [{"charges": "0/-1", "above_valence_band_eV": 0.42, "below_conduction_band_eV": 1.77, "kind": "hole localised at the defect"}], "formation_energy_with_fermi_level_at_valence_band_top_eV": {"+1": 1.05, "0": 0.82, "-1": 1.24}, "formation_energy_with_fermi_level_in_mid_gap_eV": 0.14, "growth_for_these_energies": {"favours_the_defect": "most", "chemical_potentials_from_elements_at_0_K_eV": {"Cd": -1.02, "Ho": -4.34}, "in_equilibrium_with": ["solid CdTe from the Materials Project", "solid Cs₂Te₅ from the Materials Project", "solid Cs₂Cd₃Te₄ from the Materials Project"]}, "opposite_growth": {"chemical_potentials_from_elements_at_0_K_eV": {"Cd": 0.0, "Ho": -2.5}, "in_equilibrium_with": ["elemental Cd", "solid CsHoTe₂ (structure by analogy)", "solid CsHo₃Te₅ from the Materials Project"], "adds_to_formation_energy_eV": 0.83}, "unpaired_electrons_outside_4f_shells": {"0": 1, "-1": 0}, "capture_of_a_carrier": {"charge_before": 0, "captures": "electron", "zero_phonon_line_eV": 1.77, "relaxation_energy_eV": 0.69, "mean_phonon_energy_meV": 11, "huang_rhys_factor": 60.8, "classical_barrier_to_nonradiative_capture_eV": 0.42, "emission_peak_if_radiative_eV": 1.08, "emission_width_at_300_K_eV": 0.45}}, "structure": {"cell": {"a": 4.476, "b": 16.729, "c": 11.731}, "sites": [["Cs", "4c", 0, 0.2512, 0.25], ["Ho", "4a", 0, 0, 0], ["Cd", "4c", 0, 0.5414, 0.25], ["Te", "4c", 0, 0.936, 0.25], ["Te", "8f", 0, 0.3758, 0.5442]], "relaxed_in": "r²SCAN+rVV10", "starting_structure": "a measured one from the Crystallography Open Database"}, "ground_state": {"method": "r²SCAN+rVV10", "program": "our DFT code", "energy_above_hull_meV_per_atom": 0, "magnetic_order_without_4f_moments": "none"}, "notes_on_the_results": {"notes": ["Aligned by the mean electrostatic potential, HSE06's valence-band top lies 0.21 eV below r²SCAN+rVV10's, and its conduction-band bottom 0.15 eV above r²SCAN+rVV10's, whose gap is 1.83 eV with the supercell's settings. These values leave out spin–orbit coupling, which narrows the ground state's gap by 0.25 eV. The 4f electrons of Ho are held in the core, so any band edge, level or trapping that they would bring is left out. Unless it is said below, a deep level stays put while those edges move, so its depth changes by that edge's shift.", "At the level (0/−1) the hole is localised on a pair of Te that were 4.26 Å apart. Its energy is taken from the orbital that it empties, in the distorted cell with that orbital filled, since r²SCAN would spread it out, and moves with the valence-band top from r²SCAN to HSE06. It isn't known whether the defect can turn positive, since no starting structure put a second hole into the first one's distortion.", "At a charge of −1, it has 6 Te at 3.04 to 3.21 Å and 4 Cd at 3.74 Å, where Ho had 6 Te at 3.11 Å and 4 Cd at 3.75 Å. At a charge of 0 the defect has the localised hole. It is shared by two Te, which close from 4.26 to 3.60 Å and hold 42% of its orbital each.", "At a charge of +1 it or the atoms near it can rearrange, but the best such structure that was found misses being stable by 0.23 eV where it comes nearest: it has 6 Te at 2.83 to 3.30 Å and 2 Cd at 3.41 to 3.47 Å, where Ho had 6 Te at 3.11 Å and 4 Cd at 3.75 Å (of which 2 Cd are now 4.22 to 4.29 Å away), and lies 0.7 Å off the site, and 2 Te atoms have moved 0.8 Å towards the defect's site, and two Te have formed a bond of 2.82 Å.", "At a charge of 0 the defect can capture an electron from the conduction-band bottom, which frees 1.77 eV. The atoms then move, by 8.3 amu^½ Å in mass-weighted distance, and give 0.69 eV to phonons, so the emission peaks at 1.08 eV. Of that relaxation, 0.12 eV is the correction for the cell's size, mostly for the ions' polarisation beyond it. The motion and its forces are only those within the cell. By the forces that set off that motion, the phonons' mean energy is 11 meV, and so the Huang–Rhys factor is 61. That makes the band 0.21 eV wide at half its height in the cold, and 0.45 eV at 300 K. The two states' parabolas cross 0.42 eV up, which is the classical barrier to capture without light. Any error in HSE06's gap passes into these energies. Stiff modes rule the phonons' mean energy, so the Huang–Rhys factor is a lower bound. In our tests in GaN, this method's emission peaks were 0.15 to 0.9 eV too low.", "With the Fermi level less than 0.96 eV below the conduction-band bottom its energy is below zero, so it would form until it had pushed the Fermi level back.", "The remaining notes are on the crystal's structure and ground state.", "The ground state's band edges weren't searched for again with spin–orbit coupling, so its gap with that may be too wide."]}, "run_times": {"this_property": ["Our DFT code, r²SCAN single point, 2 runs (12 atoms): 14 s (24 k-points) and 29 s (120 k-points) on 4 vCPUs (Intel Xeon).", "Our DFT code, r²SCAN single point with band energies (12 atoms, 24 k-points, bands at 48 k-points): 6 s on 16 vCPUs (AMD EPYC).", "Our DFT code, r²SCAN single point with band energies, 2 runs (12 atoms): 20 s (24 k-points, bands at 8 k-points) and 31 s (81 k-points, bands at 4 k-points) on 4 vCPUs (Intel Xeon).", "Our DFT code, HSE06 single point with band energies (12 atoms, 24 k-points, bands at 1 k-point): 2.5 min on 16 vCPUs (AMD EPYC).", "Our DFT code, r²SCAN DFPT Γ-point phonons, permittivity and Born charges with their ground state (12 atoms, 48 k-points, 256-point k-mesh for the field's response in a reduced basis): 9.7 min on 16 vCPUs (AMD EPYC).", "pydefect, finite-size charge corrections, 13 runs: 2 to 3 s each on 4 vCPUs (AMD EPYC), summing to 27 s.", "Its runs, timed or not, include those on the perfect crystal, and any on an element, but not those behind its hull of competing phases."]}}